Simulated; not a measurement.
{"formula": "CrV2O4", "space_group": "I4_1/a", "property": "orbital make-up of the electronic states", "method": {"name": "r²SCAN+U (U = 1 eV on Cr and 1 eV on V), with Löwdin's projections of the states", "program": "our DFT code", "known_error": "In our tests on eleven compounds of Cr to Ni, VASP's U, which acts on other orbitals than our DFT code's, gave the d states 1 to 9 points more of the valence edge, in one made the lowest empty state another band's, and moved the d states' centre up by up to 0.4 eV and the anion's p down by up to 0.6 in the five where those were compared, while another choice of orbitals often changes a share by 10 to 60% of itself."}, "notes": ["Our DFT code projects the states on free atoms' orbitals, made orthogonal by Löwdin's method, and our own script averages over energy, so counts and shares are approximate.", "A shell's centre is the mean energy of the middle 80% of its filled states, over all its element's atoms, and its marks are the means around their 10% and 90% points. Its count includes its share of the bonds, so a formally empty shell has one too.", "What a shell has below the lowest energy that is counted, as in the 2s bands of N, O and F, is left out, so its count can be short.", "Energies are from the valence-band top, and states are counted down to −12 eV. A shell may have gaps between its marks, so its centre is a mean and needn't be a level. Weight in a distant band can pull a mark far out, and the centre too.", "The U lowers the filled states of the shell that it acts on and raises the empty ones, so these figures depend on its size.", "The shares of the highest filled and the lowest empty state are means over any states that are degenerate with them. Those within 0.3 eV can differ, since a flatter band nearby can outweigh that state.", "The rest of the states lies in shells that aren't named, such as most elements' outer s, or in no orbital, as between the atoms. Most metals' empty p shells aren't projected on, so their neighbours' counts and shares take in part of that weight.", "The remaining notes are on the crystal's structure and ground state.", "In our tests on oxides, the gap in r²SCAN with a U missed measured ones by 0.5 eV on average, and was about as often too wide as too narrow.", "r²SCAN+U can choose the wrong magnetic order, or give one to a crystal that really has none.", "With a U, an order of the d orbitals can distort a crystal far more than it really does."], "caution": "The crystal's structure or ground state is in some doubt; see the notes after the results.", "values": {"filled_shells": {"Cr 3d": {"electrons_per_atom": 4.4, "centre_eV": -1.76, "lower_mark_eV": -5.8, "upper_mark_eV": -0.3}, "V 3d": {"electrons_per_atom": 3.2, "centre_eV": -2.99, "lower_mark_eV": -6.6, "upper_mark_eV": -0.7}, "O 2p": {"electrons_per_atom": 5.0, "centre_eV": -5.2, "lower_mark_eV": -6.8, "upper_mark_eV": -3.3}}, "shares_within_0.3_eV_of_the_valence_band_top_percent": {"Cr 3d": 53, "O 2p": 22, "V 3d": 22, "the rest": 4}, "shares_within_0.3_eV_of_the_conduction_band_bottom_percent": {"V 3d": 77, "O 2p": 15, "Cr 3d": 6, "the rest": 3}, "shares_of_the_highest_filled_state_percent": {"Cr 3d": 64, "O 2p": 25, "V 3d": 7, "the rest": 4}, "shares_of_the_lowest_empty_state_percent": {"V 3d": 77, "O 2p": 14, "Cr 3d": 7, "the rest": 3}, "other_spins_edge_below_the_valence_band_top_eV": 3.26, "other_spins_edge_above_the_conduction_band_bottom_eV": 0.3, "top_and_bottom_have_opposite_spins": false}, "structure": {"origin_choice": 2, "cell": {"a": 6.314, "c": 7.484}, "sites": [["Cr", "4a", 0, 0.25, 0.125], ["V", "8d", 0, 0, 0.5], ["O", "16f", 0.0067, 0.044, 0.7653]], "relaxed_in": "r²SCAN+U (U = 1 eV on Cr and 1 eV on V)", "starting_structure": "a calculated one from the Open Quantum Materials Database"}, "ground_state": {"method": "r²SCAN+U", "program": "our DFT code", "energy_above_hull_meV_per_atom": 94, "magnetic_order": "ferromagnetic"}, "notes_on_the_results": {"notes": ["The remaining notes are on the crystal's structure and ground state.", "The crystal's structure is within 0.1 Å of space group I4_1/amd.", "The crystal's relaxation began in space group I4_1/amd with 14 atoms in the primitive cell, and didn't keep that symmetry.", "Another structure of this formula, one built by analogy in space group Imma, lies 62 meV per atom below the crystal.", "The lowest calculated mixture of competing phases rests on the fitted energy of Cr, with which that metal's compounds are usually off by 0.1 eV for each of its atoms, and seldom by over 0.3. Alloys and other metal-rich compounds of Cr are left out in r²SCAN+U, and one of them might lower the mixture.", "The electrons with a U may settle in several states, and this is the lowest that a search found in this cell."]}, "run_times": {"this_property": ["Our DFT code, r²SCAN+U single point with density of states (14 atoms, 7×7×7 k-mesh, 13×13×13 k-mesh for the density of states, spin-polarised): 77 s on 16 vCPUs (Intel Xeon)."]}}